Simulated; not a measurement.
{"material": "amorphous SiO₂/largely crystalline HfO₂ with an oxide layer of 50% Dy and 50% Po", "family": "dipole layers between amorphous silica and largely crystalline hafnia", "design": {"dopant": "Dy", "codopant": "Po", "share": 50}, "added_cations_1e14_per_cm2": {"Dy": 3.63, "Po": 3.63}, "method": "Learned potentials made this structure. NEP89 quenched the two films, and PET-MAD relaxed them, and then, with every mass set to 25 u, melted the middle of the stack at 5000 K, held it at 3200 K for 4.5 ps, cooled it to 1400 K in 9 ps and then to 100 K, and relaxed it. r²SCAN in our DFT code at 500 eV (PAW, Γ point, dipole correction) then relaxed it for up to 12 steps, towards 0.12 eV/Å. Atoms tagged 0 stayed where the potentials put them, and those tagged 2 moved as one body. The undoped stacks' and crystalline oxides' values were calculated beforehand in our DFT code, with the same PAW files. A threshold shift is the vacuum step of a blank, which is the same stack with a layer of HfO₂, less this stack's. The learned potential is poor for open 4f shells, so it melted Y in place of Dy, and only the DFT relaxation tells the two apart. There Dy is trivalent, with its 4f electrons held in the core, so their levels are left out of the gap.", "check_against_measurements": "This method missed its check: for six elements, differences between mean shifts were 0.32 V off, where 0.25 was allowed and predicting no change gives 0.44. That supports a large change's direction, and not its size. The other quantities are unchecked. Measured with Dy alone, in other stacks: about −0.25 V from a 1 nm cap, of which an unknown share reached the interface (Van Elshocht et al., Journal of Vacuum Science and Technology B 27, 209, 2009). No measured shift was compared for Po.", "limits": "There is no silicon channel, gate metal or fixed charge, and the layer was put at the interface by hand. The potentials have no explicit long-range electrostatics. PET-MAD's energies favour large dipoles more than r²SCAN's do, so it probably exaggerates differences between layers. The slab's free faces can set its gap. The melt's height is fixed by an assumed volume for each oxide, which the added thickness mostly repeats.", "note": "This is one small glass. Its step scatters from glass to glass by 0.6 to 1.2 V, depending on the layer, so only the mean of many is a prediction. A state's shares are as our DFT code divides it among the atoms, and another division would give other shares.", "caution": "Some of these results are doubtful; see the notes after them.", "zero_of_the_shifts": "The blank only adds HfO₂ to HfO₂, which should shift nothing, yet its vacuum step lies 0.26 ± 0.05 V from that of the stack with no layer, for an unknown cause. So the zero of these shifts is unsure by about that much, and those from the blank were mostly more negative than the measured ones.", "threshold_shift_of_all_cells_V": {"mean": -0.681, "standard_error": 0.073, "cells": 126, "mean_from_the_stack_with_no_layer": -0.402}, "r2SCAN": {"vacuum_step_hafnia_less_silica_eV": -0.268, "slab_gap_eV": 3.001, "highest_filled_state_shares": {"O": 0.96, "Si": 0.0, "Hf": 0.04, "Dy": 0.0, "Po": 0.0}, "lowest_empty_state_shares": {"O": 0.49, "Si": 0.01, "Hf": 0.05, "Dy": 0.01, "Po": 0.44}, "threshold_shift_V": -1.409, "largest_force_left_eV_per_angstrom": 0.345, "dopants": {"Dy": {"effective_coordination_number": 5.55, "oxygen_bond_angstrom": 2.281, "share_of_its_oxygens_on_Si": 0.3, "share_of_its_oxygens_on_Hf": 0.65}, "Po": {"effective_coordination_number": 3.81, "oxygen_bond_angstrom": 2.103, "share_of_its_oxygens_on_Si": 0.21, "share_of_its_oxygens_on_Hf": 0.64}}, "Si_O_Si_bridges": 42, "oxygens_on_one_Si": 12, "O_O_bonds": 0}, "structure_from_the_learned_potentials": {"cell_angstrom": [10.5, 10.5, 29.0], "elements": "O O O O Si O O Si Si Si O O Si O O O O Si Si O O O O O Si Si O Si O O O O O Si Si Si O Si Si Si Si O O O O O O Si O O O O O O O O O O Si Si Si O O Si O O Si O O O Si O O O Hf O O Hf O O O Hf O O Hf O Hf Hf O O O O Hf Hf Hf O O O Hf Hf O O O O O O O Hf Hf Hf Hf O O Hf Hf O O O O Hf O O Hf Hf O Hf O Hf O O O Hf O O O O O O Hf O O O O O O Dy O O O O Po O O O Po O O Po Dy Dy Dy O Po O O O", "tags": "0100101111100111011011101001101010000000011100100110101000010000011011102121121212222122211211122112222222111111122211111211211212121212222212111111111111111111111111", "positions_angstrom": [[6.782, 2.084, 7.347], [8.891, 8.762, 10.358], [2.41, 1.189, 8.145], [6.141, 0.869, 5.108], [9.879, 6.083, 12.437], [6.708, 7.78, 6.376], [4.943, 7.977, 11.39], [9.064, 2.287, 10.981], [10.284, 4.621, 9.595], [5.372, 9.358, 10.635], [2.468, 3.531, 12.042], [4.824, 8.987, 5.228], [7.979, 6.825, 6.794], [5.063, 2.264, 12.138], [4.762, 6.163, 9.583], [10.108, 5.718, 10.813], [10.348, 5.186, 8.029], [2.753, 0.332, 9.494], [7.768, 7.951, 9.528], [9.706, 1.882, 7.75], [2.278, 1.472, 10.577], [2.096, 4.702, 16.833], [7.156, 6.706, 10.409], [5.014, 4.557, 7.544], [6.122, 1.451, 11.312], [10.426, 5.354, 6.414], [1.465, 5.712, 5.962], [9.375, 7.019, 17.539], [1.975, 9.412, 9.284], [2.702, 5.34, 8.24], [9.076, 3.567, 9.993], [10.083, 3.88, 5.857], [0.43, 6.932, 18.134], [9.359, 0.531, 8.584], [7.016, 2.098, 5.734], [4.957, 0.007, 5.836], [5.346, 5.989, 5.286], [6.513, 0.741, 8.204], [1.21, 9.049, 7.868], [5.143, 7.518, 5.896], [9.977, 2.309, 6.203], [6.399, 8.892, 9.459], [0.396, 9.407, 12.042], [9.149, 5.106, 13.491], [9.336, 6.486, 5.918], [7.905, 10.429, 8.223], [4.153, 10.199, 9.97], [2.366, 6.455, 7.113], [0.948, 1.643, 5.868], [6.012, 10.358, 11.726], [6.161, 1.375, 9.666], [7.331, 5.355, 6.983], [9.081, 7.504, 12.567], [8.602, 1.874, 5.394], [3.805, 3.578, 9.729], [1.222, 7.476, 7.658], [6.362, 3.542, 5.334], [3.753, 7.246, 6.759], [2.174, 0.802, 6.548], [5.602, 6.484, 10.939], [5.979, 4.816, 6.264], [10.334, 9.829, 8.143], [5.356, 10.391, 7.433], [4.13, 4.898, 8.861], [1.809, 9.721, 6.52], [1.13, 3.734, 9.77], [2.443, 3.159, 10.503], [3.577, 0.885, 5.728], [9.48, 0.974, 10.122], [5.312, 5.388, 12.0], [9.304, 8.965, 11.919], [8.545, 7.534, 8.114], [7.828, 5.484, 22.066], [2.67, 7.06, 19.549], [2.576, 6.604, 22.363], [1.102, 10.079, 18.513], [0.903, 8.868, 16.1], [9.578, 1.352, 22.364], [0.209, 4.35, 19.396], [7.826, 8.011, 21.874], [0.946, 6.496, 12.864], [4.326, 4.02, 23.463], [4.318, 2.763, 21.88], [6.076, 7.976, 23.826], [2.576, 1.355, 22.364], [8.521, 6.413, 18.759], [6.078, 6.602, 22.358], [4.325, 9.269, 23.461], [2.579, 5.17, 23.892], [6.082, 4.057, 19.467], [7.698, 2.689, 14.881], [0.823, 8.01, 21.876], [4.666, 7.821, 19.535], [2.868, 2.851, 16.322], [2.837, 0.666, 18.371], [6.079, 5.168, 23.886], [0.824, 2.761, 21.881], [8.981, 8.633, 17.341], [1.86, 8.345, 17.971], [6.077, 1.353, 22.362], [9.577, 2.725, 23.834], [2.574, 7.977, 23.832], [6.076, 10.417, 23.889], [2.577, 10.419, 23.89], [4.326, 0.238, 22.07], [7.826, 2.76, 21.878], [4.742, 3.226, 15.646], [7.886, 5.072, 15.261], [0.685, 2.508, 19.776], [4.563, 2.991, 19.815], [6.746, 5.619, 18.465], [9.436, 6.117, 16.183], [3.626, 9.308, 18.463], [0.826, 9.266, 23.461], [7.827, 9.265, 23.459], [9.577, 10.415, 23.891], [9.591, 1.439, 20.163], [4.932, 6.527, 17.954], [1.486, 2.236, 17.912], [8.716, 1.239, 13.806], [6.96, 6.718, 16.482], [7.827, 0.236, 22.072], [6.332, 2.264, 16.377], [4.963, 6.523, 15.835], [9.576, 7.974, 23.829], [1.75, 5.309, 18.707], [3.007, 4.189, 19.684], [7.828, 4.019, 23.459], [6.062, 5.325, 14.569], [9.575, 5.168, 23.888], [2.854, 10.255, 12.833], [0.827, 4.017, 23.465], [2.602, 1.523, 20.219], [6.075, 2.728, 23.83], [8.441, 10.288, 15.31], [0.827, 0.234, 22.071], [0.828, 5.483, 22.072], [2.575, 2.727, 23.836], [9.578, 6.602, 22.359], [4.318, 8.013, 21.876], [5.202, 8.362, 15.286], [4.326, 5.486, 22.071], [6.066, 6.653, 20.245], [7.399, 0.93, 17.682], [2.446, 2.763, 14.456], [1.543, 1.61, 12.934], [3.453, 5.646, 14.567], [9.976, 2.249, 12.326], [2.922, 7.304, 16.548], [4.339, 2.116, 17.988], [7.51, 0.108, 19.531], [7.621, 2.037, 11.742], [8.526, 10.133, 12.654], [7.192, 4.138, 16.991], [10.171, 10.404, 16.482], [5.971, 1.242, 20.221], [2.509, 8.137, 14.144], [2.158, 8.369, 12.173], [3.888, 10.032, 14.83], [6.86, 9.223, 16.484], [4.414, 3.965, 13.362], [0.051, 1.017, 14.599], [1.664, 6.417, 15.11], [5.718, 0.504, 15.59], [6.208, 9.112, 18.763], [2.816, 0.698, 16.31]]}, "structure_after_r2SCAN": {"cell_angstrom": [10.5, 10.5, 29.0], "elements": "O O O O Si O O Si Si Si O O Si O O O O Si Si O O O O O Si Si O Si O O O O O Si Si Si O Si Si Si Si O O O O O O Si O O O O O O O O O O Si Si Si O O Si O O Si O O O Si O O O Hf O O Hf O O O Hf O O Hf O Hf Hf O O O O Hf Hf Hf O O O Hf Hf O O O O O O O Hf Hf Hf Hf O O Hf Hf O O O O Hf O O Hf Hf O Hf O Hf O O O Hf O O O O O O Hf O O O O O O Dy O O O O Po O O O Po O O Po Dy Dy Dy O Po O O O", "tags": "0100101111100111011011101001101010000000011100100110101000010000011011102121121212222122211211122112222222111111122211111211211212121212222212111111111111111111111111", "positions_angstrom": [[6.782, 2.084, 7.347], [9.029, 8.686, 10.348], [2.41, 1.189, 8.145], [6.141, 0.869, 5.108], [10.253, 6.047, 12.371], [6.708, 7.78, 6.376], [5.097, 7.89, 11.411], [9.187, 2.198, 11.089], [10.42, 4.564, 9.587], [5.445, 9.278, 10.619], [2.514, 3.521, 12.022], [4.824, 8.987, 5.228], [7.979, 6.825, 6.794], [5.1, 2.021, 12.168], [4.782, 6.161, 9.583], [10.436, 5.726, 10.743], [10.348, 5.186, 8.029], [2.823, 0.299, 9.471], [7.863, 7.93, 9.543], [9.706, 1.882, 7.75], [2.414, 1.428, 10.575], [2.974, 4.356, 16.778], [7.269, 6.647, 10.352], [5.014, 4.557, 7.544], [6.236, 1.345, 11.322], [10.426, 5.354, 6.414], [1.465, 5.712, 5.962], [10.184, 6.626, 17.471], [2.012, 9.401, 9.257], [2.702, 5.34, 8.24], [9.252, 3.544, 10.166], [10.083, 3.88, 5.857], [1.242, 6.494, 18.063], [9.359, 0.531, 8.584], [7.016, 2.098, 5.734], [4.957, 0.007, 5.836], [5.346, 5.989, 5.286], [6.513, 0.741, 8.204], [1.21, 9.049, 7.868], [5.143, 7.518, 5.896], [9.977, 2.309, 6.203], [6.49, 8.858, 9.464], [0.59, 9.351, 12.042], [9.612, 4.955, 13.348], [9.336, 6.486, 5.918], [7.905, 10.429, 8.223], [4.198, 10.082, 9.964], [2.366, 6.455, 7.113], [0.948, 1.643, 5.868], [6.098, 10.235, 11.761], [6.154, 1.288, 9.686], [7.331, 5.355, 6.983], [9.34, 7.394, 12.533], [8.602, 1.874, 5.394], [3.875, 3.563, 9.72], [1.222, 7.476, 7.658], [6.362, 3.542, 5.334], [3.753, 7.246, 6.759], [2.174, 0.802, 6.548], [5.735, 6.405, 10.885], [5.979, 4.816, 6.264], [10.334, 9.829, 8.143], [5.356, 10.391, 7.433], [4.13, 4.898, 8.861], [1.809, 9.721, 6.52], [1.242, 3.628, 9.646], [2.515, 3.125, 10.498], [3.577, 0.885, 5.728], [9.518, 0.937, 10.12], [5.572, 5.248, 11.898], [9.512, 8.869, 11.898], [8.545, 7.534, 8.114], [8.814, 4.993, 21.859], [3.538, 6.635, 19.525], [3.562, 6.112, 22.156], [2.033, 9.765, 18.333], [1.65, 8.444, 16.082], [10.564, 0.86, 22.157], [1.136, 3.775, 19.209], [8.812, 7.519, 21.667], [1.266, 6.541, 12.853], [5.312, 3.528, 23.256], [5.304, 2.271, 21.673], [7.062, 7.484, 23.619], [3.562, 0.863, 22.157], [9.332, 5.919, 18.625], [7.064, 6.11, 22.151], [5.311, 8.777, 23.254], [3.565, 4.678, 23.686], [6.982, 3.658, 19.404], [8.463, 2.579, 14.829], [1.809, 7.518, 21.67], [5.544, 7.446, 19.446], [3.633, 2.55, 16.146], [3.853, 0.234, 18.041], [7.065, 4.676, 23.679], [1.81, 2.269, 21.675], [9.775, 8.255, 17.418], [2.662, 7.945, 18.033], [7.063, 0.861, 22.156], [10.563, 2.233, 23.627], [3.56, 7.485, 23.625], [7.062, 9.925, 23.682], [3.563, 9.927, 23.683], [5.312, -0.254, 21.864], [8.812, 2.268, 21.672], [5.484, 2.845, 15.399], [8.524, 4.811, 15.118], [1.671, 1.951, 19.57], [5.495, 2.522, 19.654], [7.516, 5.233, 18.358], [10.172, 5.824, 16.05], [4.473, 8.874, 18.378], [1.812, 8.774, 23.254], [8.813, 8.773, 23.252], [10.563, 9.923, 23.684], [10.566, 0.908, 19.946], [5.708, 6.149, 17.832], [2.43, 1.729, 17.647], [9.112, 0.843, 13.971], [7.678, 6.494, 16.303], [8.813, -0.256, 21.865], [7.057, 1.981, 16.294], [5.633, 6.346, 15.731], [10.562, 7.482, 23.622], [2.618, 4.876, 18.628], [3.935, 3.71, 19.46], [8.814, 3.527, 23.252], [6.664, 5.077, 14.464], [10.561, 4.676, 23.681], [3.149, 10.17, 12.744], [1.813, 3.525, 23.259], [3.635, 1.041, 19.948], [7.061, 2.236, 23.624], [9.368, 9.566, 15.142], [1.813, -0.258, 21.864], [1.814, 4.991, 21.866], [3.561, 2.235, 23.629], [10.564, 6.11, 22.152], [5.304, 7.521, 21.67], [5.873, 8.221, 15.186], [5.311, 4.995, 21.864], [6.975, 6.268, 20.068], [8.268, 0.482, 17.434], [3.014, 2.612, 14.361], [1.861, 1.522, 12.938], [4.096, 5.539, 14.494], [10.122, 1.973, 12.4], [3.649, 7.011, 16.524], [5.399, 1.677, 17.77], [8.451, -0.33, 19.318], [7.677, 2.006, 11.699], [8.642, 9.996, 12.599], [7.823, 3.829, 16.856], [10.924, 9.992, 16.414], [6.947, 0.811, 20.02], [3.15, 7.98, 13.957], [2.404, 8.349, 12.117], [4.955, 9.957, 14.259], [7.685, 8.837, 16.337], [4.9, 3.838, 13.349], [0.558, 0.819, 14.654], [2.327, 6.382, 15.027], [6.97, 0.329, 15.031], [7.064, 8.739, 18.631], [3.972, 0.331, 15.985]]}, "notes_on_the_results": {"known_limit": "Where our DFT code holds a lanthanide's 4f shell in the core, it uses pslibrary's PAW files with an added f projector. That projector was set by agreement with VASP, so a repeat in VASP isn't wholly independent. "}, "run_times": ["melt and quench of 2 cells with the learned potential PET-MAD, 64 runs (166 atoms): 2,064 to 7,037 s each on 4 vCPUs (AMD EPYC, Intel Xeon).", "r²SCAN relaxation in our DFT code, 128 runs (166 atoms): 518 to 2,985 s each on 16 vCPUs (AMD EPYC, Intel Xeon).", "HSE06 single point in our DFT code, 4 runs (166 atoms): 875 to 1,582 s each on 16 vCPUs (AMD EPYC, Intel Xeon)."]}